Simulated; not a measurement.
{"formula": "SrNpZrO6", "space_group": "P-31c", "property": "Bader charges", "method": {"name": "r²SCAN+U (U = 1 eV on Np), with Bader's analysis of the density", "program": "our DFT code", "known_error": "In our tests on over 100 crystals, our DFT code's and VASP's mean charges of an element differed by 0.01 e in the median, and by about 0.3 e at most, in perchlorates, where our DFT code's match a calculation with all the electrons."}, "notes": ["A Bader charge is not an oxidation state: in a salt it's usually smaller, and in an alloy it also counts how the atoms share the space.", "Our own script averages the atoms' charges, and gives any maximum of the density on a bond between two like atoms of a non-metal or metalloid to those atoms.", "The values leave out spin–orbit coupling.", "The remaining notes are on the crystal's structure and ground state.", "The ground state's moments on neptunium are the spins alone, without the orbital moments that spin–orbit coupling brings. The real moments on neptunium, and their order, may be quite different, or they may vanish.", "With spin–orbit coupling a gap in r²SCAN+U is usually too narrow, so it needn't be nearer the real one than the gap without.", "r²SCAN+U can choose the wrong magnetic order, or give one to a crystal that really has none."], "caution": "The crystal's structure or ground state is in some doubt; see the notes after the results.", "structure": {"cell": {"a": 5.635, "c": 10.292}, "sites": [["Sr", "2b", 0, 0, 0], ["Np", "2c", "1/3", "2/3", 0.25], ["Zr", "2d", "2/3", "1/3", 0.25], ["O", "12i", 0.0052, 0.3733, 0.1446]], "relaxed_in": "r²SCAN+U (U = 1 eV on Np)", "starting_structure": "a calculated one from the Alexandria database"}, "values": {"mean_charges_e": {"Sr": 1.7, "Np": 2.81, "Zr": 2.63, "O": -1.19}, "mean_basin_volumes_Å3": {"Sr": 18.1, "Np": 14.3, "Zr": 10.4, "O": 16.5}}, "ground_state": {"method": "r²SCAN+U", "program": "our DFT code", "energy_above_hull_meV_per_atom": 86, "magnetic_order": "ferromagnetic", "kind_of_order_is_decided_in_this_method": false}, "notes_on_the_results": {"notes": ["The remaining notes are on the crystal's structure and ground state.", "The magnetic order is undecided, since the lowest states are too close to rank with confidence.", "The gap depends on the order: in r²SCAN+U and on the same k-points, another state, with opposed spins and no net moment, has a gap that is 0.09 eV wider."]}, "run_times": {"this_property": ["Our DFT code, r²SCAN+U single point with Bader charges (18 atoms, 196 k-points, spin-polarised): 27 s on 16 vCPUs (Intel Xeon)."]}}